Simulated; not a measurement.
{"title": "A matched pair for the selective deposition of HfO₂: Hf(MeCp)₂Me(OMe), with Hacac as the inhibitor, on W(110) and on SiO₂", "precursor": "Hf(MeCp)₂Me(OMe) [methoxo(methyl)bis(methylcyclopentadienyl)hafnium]", "inhibitor": "Hacac [acetylacetone (enol)]", "co-reactant": "H₂O [water]", "series": ["Selective deposition: each precursor, after Hacac [acetylacetone (enol)], on two surfaces. The first is bare W(110), and the second is amorphous SiO₂ with 4.1 OH per nm²", "Selective deposition: Hf(MeCp)₂Me(OMe) [methoxo(methyl)bis(methylcyclopentadienyl)hafnium], after each inhibitor, on two surfaces. The first is bare W(110), and the second is amorphous SiO₂ with 4.1 OH per nm²"], "method": "Plane-wave PAW DFT, on periodic slabs. Learned potentials quenched any glass and proposed the poses and paths, and r²SCAN+rVV10 refined the lowest, so it gives the structures, bond lengths and charges. The other functionals' energies are single points on those structures, with hybrids only where the slab has a gap. A lower pose or path may exist, and only a few sorts of first reaction were searched. On a layer those were up to three sorts at what is left of the surface, and one attack on the inhibitor.", "known_errors": "Such calculations failed our test of whether they predict a measured selectivity. A kinetic rule, which we fixed beforehand, turned their energies into a call of growth on one surface, on the other, or with no selectivity. It was right for 22 of 50 published cases (44%), where always saying “no selectivity” is right for 25. Of the 25 selective cases it got 6 and had 3 backwards, and it called 9 of the other 25 selective. Where all the functionals agreed it was right for 19 of 38. On 24 further cases it got 11, as does that same guess. This tests the slabs, the energies and that rule together, and says nothing of any one energy's accuracy. The simpler comparisons of rates that are given here weren't tested themselves, and neither they nor the methods' agreement should be read as a forecast of whether or where a film grows. Each surface is one small, ideal patch, which is taken to stay as it is. A rate is that of the most reactive site that was found, however scarce, so a face with few such sites can seem as reactive as one with many. Steps, grain boundaries, dirt, later reactions, the precursor's decomposition in the gas and the growth of nuclei are left out, so a ratio of first steps' rates isn't a film's selectivity. This method's transition states missed our check against measurements: r²SCAN+rVV10 put 18 of 19, mostly of small molecules on silicon and metals, lower against the gas than experiments do, and was off by 0.38 eV on average (76% of their mean size, or 3.7 decades in a rate at 250 °C), and rev-vdW-DF2 by 0.30 eV (59%). A second check judged r²SCAN+rVV10's mean errors by pass marks that we fixed beforehand. Its measurements are mostly of small molecules, and its desorptions mostly of weakly bound ones, near 200 K. The 55 free-energy barriers to desorption from metals were 22% off, mostly too high, which passes, but is no better than guessing one value for all (rev-vdW-DF2 was 30% off, mostly too low, and misses). Without Au and Ag r²SCAN+rVV10's error is 32%, which would miss. The 31 on bare oxides and graphite were 18% off, which passes (rev-vdW-DF2 was 29% off, and misses). The 20 prefactors of desorption were 1.5 decades off, mostly too high, which only just passes, but is no better than guessing one value for all. The 16 free-energy barriers to a first reaction on metals were 26% off, mostly too low, which misses (rev-vdW-DF2 was 26% off, mostly too low, and misses). The 14 free-energy barriers to a layer's decomposition on metals were 51% off, mostly too high, which misses, and is no better than guessing one value for all (rev-vdW-DF2 was 50% off, and misses). The worst was four times too high, in a perfect layer that left its fragments no free site, and 3 more layers gave no value. The 10 chances that a precursor reacts at a collision were 4.2 decades off, too high in 8, which misses, and is no better than guessing one value for all (rev-vdW-DF2 was 4.0 decades off, too high in 8, and misses). About half of those references are our estimates from the dose that saturates a face, whereas the calculation is for its best site. The 12 chances that H₂ or CH₄ reacts at a collision with a metal were 1.6 decades off, too high in 12, which passes (rev-vdW-DF2 was 1.0 decades off, too high in 10, and passes). The 43 full layers' densities were 27% off, which misses. On metals the outcome was right for 42 of 43 molecules that react on heating, and 18 of 27 that leave whole, which misses. Another 5 of its slowest cases hadn't ended. No rate was checked for a precursor of Mo, Ru or Hf, on a native oxide, or for any precursor on a layer. The SiO₂ slab isn't in its lowest form. The values here count from the slab as it was prepared, unless they say otherwise.", "definitions": "Energies are electronic ones, in eV, with no zero-point term. A binding energy, a top and a reaction energy count from the surface and the molecule apart, and are negative where they lie lower. A reaction's top is its highest saddle, or what stands in for one, and its products may lie higher still. Its barrier is that top above the whole molecule's bound state, as it's given. No barrier was searched between that state and the gas or a path's start, so the desorption barrier is taken as the binding's size. A reaction's values are those of the site where its path was followed, and its product may lie lower at another. A table of the fastest reaction's rates takes each method's own fastest at each temperature. But on a layer each reaction's way in from the gas was followed too, and gives the top where it's the harder step. A layer's loss counts from the intact layer, with any co-reactant apart. It's that of one of the better-held molecules, so a weaker one may go sooner, and the last ones later. A method that has no value for it is given r²SCAN+rVV10's in the fates. Those and the uptakes are a freshly dosed layer's, before any co-reactant. A star marks what is bound to the surface, and ·H a molecule or ligand that has taken up a hydrogen.", "rates": {"about": "Rates are by transition-state theory, from each named method's energies on r²SCAN+rVV10's structures, with a value for each temperature. The spread is the range of the methods' logarithms. rev-vdW-DF2 and optB88-vdW are close kin, so their agreement shows little. Gases are ideal, with their translation, rigid rotation, symmetry number and spin. Calculated vibrations are r²SCAN+rVV10's harmonic ones, of the whole molecule and of the surface's light atoms that it engages. A small imaginary one counts as real, and any under 50 cm⁻¹ is raised to that. Estimated vibrations come from a rule of ours, which turns a gas's rigid motions into soft vibrations and is fitted to calculated ones, so their prefactors are only typical ones. On 919 calculated states, most of them outside that fit, it misses the free energy's thermal part by 12% on average (about 13-fold in a rate at 280 °C), and by far more with bulky ligands, so it's shifted to match a like calculated state where there is one. For a bulky precursor that is bonded or reacting on an insulator's layer, that shift instead comes from fits of ours to how tightly its structure is held, made on about 4,000 calculated states. With each face left out in turn, they miss those states' thermal part by 5% on average (about threefold in a rate at 250 °C). They're less sure in the most crowded states, and at a top that is no saddle. On a conductor's layer the same fits are used, and are less sure, since they were made on insulators. They're corrected there by half of their mean miss on the clean face, for that precursor or else for others. Every site is taken to cover 0.2 nm², to match the calculated one, to ignore its neighbours and to trap each molecule that strikes it while it's empty. Desorption follows from that by detailed balance. “At once” marks a constant over kT/h, about 10¹³ s⁻¹, where this theory fails and no spread is given. A reaction's rate is how fast an unreacted site is converted for good, if that were its only reaction. A product can fall back until its by-product leaves, or until a further step uses it up, which is assumed to take a second. Only the time that a site spends unreacted is counted, so a rate can exceed that step's. A layer's group that leaves as a molecule counts as lost only once it's in the gas. An H atom that splits off an arriving molecule on a metal is assumed not to return. The rate includes the wait for a molecule, so it can't exceed the collisions, and methods that all reach that limit may still differ on the barrier. Tunnelling, other conformers and a weakly bound molecule's free gliding are left out, so the spread isn't the whole error. These are single steps on an ideal face, and not rates of growth.", "celsius": [150, 250, 350], "pressures_Pa": {"precursor": 10, "inhibitor": 100, "co-reactant": 100}}, "surfaces": {"W(110)": {"is": "bare W(110)", "work_function_eV": {"r²SCAN+rVV10": 4.99}}, "SiO₂": {"is": "amorphous SiO₂ with 4.1 OH per nm²", "note": "This is one patch of 1.5 nm² of one glass, whose sites differ from each other and from other patches'. It has strained small rings, and hollows about 5 Å deep.", "its_form_here": "These are the values of another form of the surface, 0.02 eV below the prepared one in r²SCAN+rVV10, to which it relaxed once a molecule was taken off.", "slab's_band_edges_from_the_vacuum_eV": {"r²SCAN+rVV10": {"highest_filled": -7.93, "lowest_empty": -1.73}, "HSE06-D3(BJ)": {"highest_filled": -8.87, "lowest_empty": -1.54}}}}, "precursor_on_the_clean_surfaces": {"SiO₂": {"cell": "1.45 nm², 101 atoms before the gas, 1×1 k-points and 540 eV", "whole_molecule": {"held_by": "1 hydrogen bond between its O and the face's H", "shortest_distances_Å": {"its O to the face's H": 1.56}, "its_most_stretched_bond": "Hf–O, by 4%", "bader_charge_of_the_bound_molecule_e": 0.09, "binding_energy_eV": {"r²SCAN+rVV10": -1.55, "rev-vdW-DF2": -1.45, "optB88-vdW": -1.84, "HSE06-D3(BJ)": -1.7, "ωB97M-V": -1.61, "spread": "0.39 eV (25%)"}, "vibrations": "calculated", "desorption": {"log10_prefactor_per_second_at_250_C": 20.0, "log10_rate_constant_per_second": {"r²SCAN+rVV10": [2.6, 6.0, 8.2], "rev-vdW-DF2": [3.8, 6.9, 9.0], "optB88-vdW": [-0.9, 3.1, 5.8], "HSE06-D3(BJ)": [0.8, 4.5, 6.9], "ωB97M-V": [1.9, 5.4, 7.7], "spread": [4.7, 3.8, 3.2]}}}, "fastest_reaction_by_r²SCAN+rVV10_at_250_C": {"equation": "O–H* + Hf(MeCp)₂Me(OMe) → O–Hf(MeCp)₂(OMe)* + CH₄", "doubts": ["Some of these results are doubtful; see the notes after them."], "sort": "exchange of its Me with the face's O–H", "lengths_at_its_top_Å": {"O–H, parting": 1.29, "Hf–C, parting": 2.41, "H–C, forming": 1.38, "Hf–O, forming": 3.57}, "reaction_energy_with_the_by_product_in_the_gas_eV": {"r²SCAN+rVV10": -2.88, "rev-vdW-DF2": -2.74, "optB88-vdW": -3.15, "HSE06-D3(BJ)": -2.94, "ωB97M-V": -2.95, "spread": "0.41 eV (14%)"}, "desorption_barrier_of_the_by_product_eV": "The products lie under 0.1 eV higher apart than where the path ended, which may be a strained state.", "vibrations": "calculated and estimated", "log10_prefactor_per_second_at_250_C": 12.4, "notes_on_the_results": {"doubts": ["Another proposed path, which might be lower, came to nothing in DFT."]}}, "other_reactions": [{"equation": "O–H* + Hf(MeCp)₂Me(OMe) → O–Hf(MeCp)₂Me* + MeOH", "r²SCAN+rVV10": {"reaction_energy_with_the_by_product_in_the_gas_eV": -1.07}}]}}, "inhibitor_on_the_clean_surfaces": {"W(110)": {"cell": "1.13 nm², 64 atoms before the gas, 3×3 k-points and 540 eV", "whole_molecule": {"held_by": "2 bonds between its O and the face's W and 6 bonds between its C and the face's W", "shortest_distances_Å": {"its O to the face's W": 2.01, "its C to the face's W": 2.2}, "its_most_stretched_bond": "C–O, by 11%", "bader_charge_of_the_bound_molecule_e": -1.36, "binding_energy_eV": {"r²SCAN+rVV10": -3.12, "rev-vdW-DF2": -2.61, "optB88-vdW": -2.42, "spread": "0.70 eV (22%)"}, "vibrations": "calculated", "desorption": {"log10_prefactor_per_second_at_250_C": 20.7, "log10_rate_constant_per_second": {"r²SCAN+rVV10": [-16.9, -9.7, -4.8], "rev-vdW-DF2": [-10.7, -4.7, -0.6], "optB88-vdW": [-8.5, -2.9, 0.9], "spread": [8.4, 6.8, 5.7]}}}, "fastest_reaction_by_r²SCAN+rVV10_at_250_C": {"equation": "Hacac → C₅H₇O₂* + H*, by C–H scission", "doubts": ["Some of these results are doubtful; see the notes after them."], "sort": "scission of one of its C–H bonds", "lengths_at_its_top_Å": {"C–H, parting": 1.46}, "bader_charge_of_the_gas's_atoms_at_its_end_e": -1.91, "barrier_eV": {"r²SCAN+rVV10": 0.19, "rev-vdW-DF2": 0.18, "optB88-vdW": 0.21, "spread": "0.03 eV (16%)"}, "vibrations": "calculated", "log10_prefactor_per_second_at_250_C": 13.2, "notes_on_the_results": {"doubts": ["Its reaction energy is that of a lower form of the product, to which no way was calculated."]}}, "log10_rate_of_the_fastest_reaction_per_site_per_second": {"r²SCAN+rVV10": [5.4, 5.4, 5.3], "rev-vdW-DF2": [5.4, 5.4, 5.3], "optB88-vdW": [5.4, 5.4, 5.3], "spread": [0.0, 0.0, 0.0]}, "other_reactions": [{"equation": "Hacac → acac* + H*, by O–H scission"}]}, "SiO₂": {"cell": "1.45 nm², 101 atoms before the gas, 1×1 k-points and 540 eV", "whole_molecule": {"held_by": "1 hydrogen bond between its O and the face's H", "shortest_distances_Å": {"its O to the face's H": 1.67}, "bader_charge_of_the_bound_molecule_e": 0.05, "binding_energy_eV": {"r²SCAN+rVV10": -1.15, "rev-vdW-DF2": -1.07, "optB88-vdW": -1.32, "HSE06-D3(BJ)": -1.18, "ωB97M-V": -1.15, "spread": "0.25 eV (22%)"}, "vibrations": "calculated", "desorption": {"log10_prefactor_per_second_at_250_C": 18.1, "log10_rate_constant_per_second": {"r²SCAN+rVV10": [5.5, 7.9, 9.5], "rev-vdW-DF2": [6.5, 8.7, 10.2], "optB88-vdW": [3.5, 6.3, 8.2], "HSE06-D3(BJ)": [5.1, 7.6, 9.3], "ωB97M-V": [5.5, 7.9, 9.6], "spread": [3.0, 2.4, 2.0]}}}, "fastest_reaction_by_r²SCAN+rVV10_at_250_C": {"equation": "OH* + Hacac → acac* + H₂O", "doubts": ["Some of these results are doubtful; see the notes after them."], "sort": "condensation of its O–H with the face's O–H group", "lengths_at_its_top_Å": {"O–H, parting": 1.37, "Si–O, parting": 1.82, "H–O, forming": 1.07, "Si–O, forming": 1.77}, "barrier_eV": {"r²SCAN+rVV10": 1.35, "rev-vdW-DF2": 1.36, "optB88-vdW": 1.5, "HSE06-D3(BJ)": 1.45, "ωB97M-V": 1.43, "spread": "0.15 eV (11%)"}, "desorption_barrier_of_the_by_product_eV": {"r²SCAN+rVV10": 0.53, "rev-vdW-DF2": 0.36, "optB88-vdW": 0.45, "HSE06-D3(BJ)": 0.33, "ωB97M-V": 0.49, "spread": "0.20 eV (38%)"}, "vibrations": "calculated", "log10_prefactor_per_second_at_250_C": 11.8, "notes_on_the_results": {"doubts": ["A stretch of its way has no located saddle, and a higher one may lie there."]}}, "log10_rate_of_the_fastest_reaction_per_site_per_second": {"r²SCAN+rVV10": [-4.3, -3.6, -3.2], "rev-vdW-DF2": [-5.4, -4.6, -4.0], "optB88-vdW": [-4.3, -3.5, -3.0], "HSE06-D3(BJ)": [-4.3, -4.2, -3.7], "ωB97M-V": [-4.2, -4.0, -3.8], "spread": [1.2, 1.1, 1.0]}, "other_reactions": [{"equation": "Hacac → acac* + H*, by O–H scission, opening one of the face's Si–O bonds", "notes_on_the_results": {"doubts": ["At 250 °C its product mostly falls back."]}}]}}, "inhibitor_layers": {"W(110)": {"form": "a layer of C₅H₇O₂ from Hacac, held by C–W and O–W bonds (Hacac → C₅H₇O₂* + ½ H₂)", "molecules_in_the_cell": 4, "molecules_per_nm2": 2.7, "height_Å": 4.1, "bonds_to_the_face": {"C–W": {"for_each_molecule": 4.0, "mean_Å": 2.34}, "O–W": {"for_each_molecule": 4.5, "mean_Å": 2.16}}, "share_of_the_face_hidden_from_above": 0.91, "widest_opening_from_above_Å": 1.3, "widest_opening_with_one_missing_Å": 5.1, "energy_of_adding_the_first_eV": {"r²SCAN+rVV10": -3.42, "rev-vdW-DF2": -3.03, "optB88-vdW": -3.04, "spread": "0.39 eV (11%)"}, "loss_by_H₂O": {"equation": "C₅H₇O₂* + H₂O → Hacac + OH*", "doubts": ["Some of these results are doubtful; see the notes after them."], "top_eV": {"r²SCAN+rVV10": 0.13, "rev-vdW-DF2": 0.26, "optB88-vdW": 0.24, "spread": "0.13 eV (100%)"}, "note": "In r²SCAN+rVV10 its top is crossed far faster than this, and the rate is set by the escape of what leaves.", "reaction_energy_with_the_by_product_adsorbed_eV": {"r²SCAN+rVV10": 0.06, "rev-vdW-DF2": 0.15, "optB88-vdW": 0.13, "spread": "0.09 eV"}, "reaction_energy_with_the_by_product_in_the_gas_eV": {"r²SCAN+rVV10": 2.45, "rev-vdW-DF2": 2.14, "optB88-vdW": 2.11, "spread": "0.34 eV (14%)"}, "the_same_with_the_product_settled_to_a_lower_form_which_the_rates_do_not_use_eV": {"r²SCAN+rVV10": 1.88, "rev-vdW-DF2": 1.63, "optB88-vdW": 1.62, "spread": "0.26 eV (14%)"}, "vibrations": "calculated", "notes_on_the_results": {"doubts": ["The layer is crowded, in that its weakest molecule gains 0.5 eV less than a lone one in r²SCAN+rVV10. Any one molecule's loss can relieve that, so a fast loss may only thin the layer."]}}}, "SiO₂": {"doubts": ["Some of these results are doubtful; see the notes after them."], "molecules_in_the_cell": 1, "molecules_per_nm2": 0.7, "height_Å": 4.3, "bonds_to_the_face": {"O–Si": {"for_each_molecule": 2.0, "mean_Å": 1.82}}, "hydrogen_bonds": {"the face's O–H to its O": {"for_each_molecule": 1.0, "mean_Å": 1.97}}, "share_of_the_face_hidden_from_above": 0.24, "widest_opening_from_above_Å": 8.0, "face's_protons_left_in_the_cell": {"O–H": 7}, "energy_of_adding_the_first_eV": {"r²SCAN+rVV10": -1.19, "rev-vdW-DF2": -1.0, "optB88-vdW": -1.19, "HSE06-D3(BJ)": -1.16, "ωB97M-V": -1.25, "spread": "0.25 eV (21%)"}, "notes_on_the_results": {"doubts": ["By r²SCAN+rVV10 this form wouldn't be taken up in 100 s at 100 Pa and then stay for a second, between 100 and 300 °C, so the layer may not form.", "The layer that we call full hides 24% of the face, not counting the face's own groups, and has an opening 8.0 Å wide. One more molecule can be added, and only our criterion on its energy stops the layer there."]}}}, "precursor_on_a_full_layer": {"W(110)": {"whole_molecule": {"held_by": "no bond or hydrogen bond, going by distances", "shortest_distances_Å": {"its H to an inhibitor's H": 2.06}, "height_of_its_Hf_above_the_undisturbed_layer's_highest_heavy_atom_Å": 3.5, "bader_charge_of_the_bound_molecule_e": 0.0, "binding_energy_eV": {"r²SCAN+rVV10": -0.82, "rev-vdW-DF2": -0.68, "optB88-vdW": -0.98, "spread": "0.30 eV (37%)"}, "vibrations": "estimated", "desorption": {"log10_prefactor_per_second_at_250_C": 18.8, "log10_rate_constant_per_second": {"r²SCAN+rVV10": [10.3, 11.9, 13.0], "rev-vdW-DF2": [12.0, "at once", "at once"], "optB88-vdW": [8.4, 10.4, 11.7], "spread": [3.6, null, null]}}}, "fastest_reaction_by_r²SCAN+rVV10_at_250_C": {"equation": "Hf(MeCp)₂Me(OMe) → C₁₄H₁₉HfO* + H*, by C–H scission", "doubts": ["Some of these results are doubtful; see the notes after them."], "sort": "scission of one of its C–H bonds", "lengths_at_its_top_Å": {"C–H, parting": 1.63}, "barrier_eV": {"r²SCAN+rVV10": 1.82, "rev-vdW-DF2": 1.87, "optB88-vdW": 2.01, "spread": "0.19 eV (10%)"}, "reaction_energy_eV": {"r²SCAN+rVV10": 0.06, "rev-vdW-DF2": 0.38, "optB88-vdW": 0.25, "spread": "0.32 eV"}, "vibrations": "estimated", "log10_prefactor_per_second_at_250_C": 10.0, "notes_on_the_results": {"doubts": ["By r²SCAN+rVV10 at 250 °C its H could return within a second, so its rate holds only if that H is carried off.", "Its saddle wasn't followed down to the reactants and the products."]}}, "log10_rate_of_the_fastest_reaction_per_site_per_second": {"r²SCAN+rVV10": [-15.5, -13.5, -12.1], "rev-vdW-DF2": [-17.8, -15.4, -13.7], "optB88-vdW": [-15.9, -13.8, -12.4], "spread": [2.3, 1.9, 1.6]}, "other_reactions": [{"equation": "[C₅H₇O₂]* + Hf(MeCp)₂Me(OMe) → Me* + [C₅H₇O₂]Hf(MeCp)₂(OMe)*, where the inhibitor's group is in square brackets", "doubts": ["Some of these results are doubtful; see the notes after them."], "r²SCAN+rVV10": {"reaction_energy_eV": 0.2}, "notes_on_the_results": {"doubts": ["Its saddle wasn't followed down to the reactants and the products."]}}]}, "SiO₂": "It wasn't calculated, since this layer isn't shown to stay at any of these temperatures, by any of the methods."}, "precursor_on_a_layer_with_one_molecule_missing": {"SiO₂": "It wasn't calculated, since this layer isn't shown to stay at any of these temperatures, by any of the methods."}, "comparison": {"about": "These are calculated steps on ideal slabs, and no forecast of whether or where a film grows, even where the methods agree. A rule that we built on such steps called 22 of 50 published cases of selective deposition rightly (44%), where always saying “no selectivity” gets 25. What follows comes from the same states as the rates above. The precursor's uptake is how often an empty site gains it for at least a second. Where the bound molecule stays that long, every collision is assumed to count, less any that a calculated saddle before that state turns back. Otherwise it's the collisions times the chance of its likeliest reaction that leaves its central atom there. It has a range where a product can fall back or carry that atom off, or where the whole molecule, if it ignored its neighbours, would fill most sites but leaves within a second, as the further step that uses that state up takes a second or no time. Where r²SCAN+rVV10 has a by-product leave within that second, its calculated exit is the further step, and gives no range. By our own criterion the inhibitor stays where a lone molecule takes the layer's form within 100 s at 100 Pa, and then can't return to the gas within a second. A form that loses an H to a metal, or an acidic one to a bare metallic nitride's N or a metal's adsorbed O (whose hop to the metal is assumed), stays instead unless it's over 0.2 eV uphill in free energy, with that H adsorbed or gone as H₂ at 0.1 Pa, and always where we lack the H's energy. The layer is then taken to be complete, unless heat removes one of its molecules, or takes one over the top of a scission on a metal (other than a β hydrogen's), within a second, which may only thin it, and the precursor then has no rate. Nor has it where a form that wouldn't last crosses such a top, or loses one of two fragments other than H, sooner than it returns to the gas. Otherwise, where no form stays the surface is taken to be clean, though a few molecules may still break there, and where only another form does, whose layer wasn't calculated, the precursor has no rate. A layer is full by our own cut-off on what a further molecule gains, and a missing molecule's site is as it was before the inhibitor came. Further bonds, cross-links and reactions of a molecule's leftover ligands are left out, and only a few sorts of loss were searched. A form that has given off a by-product is assumed not to return, though on a hydroxylated oxide it might, by taking a neighbouring OH's proton.", "the_inhibitor's_fate": {"W(110)": {"note": "These leave out its decomposition, which has no calculated rate.", "r²SCAN+rVV10": ["stays unless it decomposes", "stays unless it decomposes", "stays unless it decomposes"], "rev-vdW-DF2": ["stays unless it decomposes", "stays unless it decomposes", "stays unless it decomposes"], "optB88-vdW": ["stays unless it decomposes", "stays unless it decomposes", "stays unless it decomposes"]}, "SiO₂": {"r²SCAN+rVV10": ["reacts too slowly to stay", "doesn't stay", "doesn't stay"], "rev-vdW-DF2": ["reacts too slowly to stay", "doesn't stay", "doesn't stay"], "optB88-vdW": ["reacts too slowly to stay", "doesn't stay", "doesn't stay"], "HSE06-D3(BJ)": ["reacts too slowly to stay", "doesn't stay", "doesn't stay"], "ωB97M-V": ["reacts too slowly to stay", "reacts too slowly to stay", "doesn't stay"]}}, "log10_of_the_precursor's_uptake_on_W(110)_over_that_on_SiO₂": {"without the inhibitor": {"r²SCAN+rVV10": [0.1, 0.8, 1.8], "rev-vdW-DF2": [0.1, 0.9, 1.9], "optB88-vdW": [0.0, 0.0, 0.1], "spread": [0.1, 0.9, 1.8]}}, "at_250_C": {"the inhibitor": "By r²SCAN+rVV10, on W(110) the inhibitor stays unless it decomposes, and on SiO₂ it doesn't stay. On W(110) the layer's form comes from scission of its O–H bond, but a lone molecule mostly reacts by scission of one of its C–H bonds, from which no way to that form was calculated. On W(110) no rate is given for the layer's loss by heat. On SiO₂ the inhibitor would react in about 10^3.6 s, so a longer dose or a slightly lower barrier would leave some of it.", "without the inhibitor": "By r²SCAN+rVV10, on W(110) the precursor binds by 3.1 eV and stays, and is assumed to be taken up at every collision, which is an upper limit, as any barrier on its way in is left out. On W(110) its bound state already has a bond far longer than in the gas, and so is partly reacted. On SiO₂ the precursor is taken up by reacting (O–H* + Hf(MeCp)₂Me(OMe) → O–Hf(MeCp)₂(OMe)* + CH₄), at about 10^3 s⁻¹. Its calculated uptake is within tenfold on the two by all 3 methods. It's over 1 s⁻¹ on both by all 3 methods."}}, "run_times": {"about": "Measured hours of all the calculations that this pair draws on, most of which other records share. A card is a GPU.", "programs": ["dft", "dft", "PET-MAD-S 1.6.0", "simple-dftd3 1.7"], "r²SCAN+rVV10": {"core_hours": 1451.52, "card_hours": 0.62}, "rev-vdW-DF2": {"core_hours": 169.46}, "optB88-vdW": {"core_hours": 157.01}, "HSE06-D3(BJ)": {"core_hours": 0.21, "card_hours": 0.11}, "ωB97M-V": {"core_hours": 0.6, "card_hours": 0.24}, "searches, and other runs": {"core_hours": 521.41, "card_hours": 0.31}}}